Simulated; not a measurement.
{"formula": "K2Pu2I2Cl5", "space_group": "I4/mmm", "property": "magnetic ground state among collinear orders", "method": {"name": "r²SCAN+rVV10", "program": "dft", "known_error": "On compounds of Ce, Yb and the actinides in our tests, it told rightly whether a magnet has a net moment or is an antiferromagnet in 29 of 41, and gave moments to 30 of 43 that have no magnetic order."}, "notes": ["The moments are spins alone, and a site's is that within a sphere whose radius is about 0.4 of its atom's shortest bond.", "The values with spin–orbit coupling rest on a further run, with no atom moved and the spins started along c. All the others leave it out. A small change in an actinide's spin doesn't show that the coupling matters little.", "A partly filled 5f shell has several states in r²SCAN, and a calculation can end in one that is up to 0.1 eV per atom above the lowest, with another gap and another ranking of the magnetic orders. In our tests, r²SCAN's volumes for metals with moments on plutonium ran from 6% too small to 10% too large. In our tests, r²SCAN put plutonium's dihalides, Pu₂Cl₅ and Pu₂Br₅ 50 to 150 meV per atom below mixtures of the metal and the trihalide. That is doubtful, since a study of the phase diagram of Pu and PuCl₃ found no lower chloride (Los Alamos report LADC-5728).", "The moments on plutonium are the spins alone, without the orbital moment, which opposes the spin and is usually as large or larger. The real moments on plutonium, and their order, may be quite different, and in many such metals they vanish. With five 5f electrons plutonium's real moment is about 1 μB at most, and with six it is zero, so a larger spin here doesn't mean a larger real moment.", "DFT can miss strong correlation in the 5f bands of plutonium, so the real states at the Fermi level may be quite different.", "Without a U, r²SCAN+rVV10 can turn an insulating oxide or halide with moments into a metal.", "r²SCAN+rVV10 can give a metal moments that are too large, or that the real one lacks, and can choose the wrong order."], "caution": "Some of these results are doubtful; see the notes after them.", "values": {"magnetic_order": "antiferromagnetic", "kind_of_order_is_decided_in_this_method": false, "net_moment_μB_per_formula_unit": 0.0, "site_moments_μB": {"Pu": [5.08, -5.08]}, "with_spin_orbit": {"sizes_of_spin_moments_μB": {"Pu": 4.93}}, "without_it_on_the_same_k_points": {"sizes_of_spin_moments_μB": {"Pu": 5.08}}, "list_of_orders": [{"order": "the ground state's order (spins opposed in 1/5 of the Pu–Pu pairs at 5.47 Å and all at 9.85 Å)", "energy_meV_per_magnetic_atom": -1.0}, {"order": "spins opposed in 1/5 of the Pu–Pu pairs at 5.47 Å and none at 9.85 Å", "energy_meV_per_magnetic_atom": -1.0}, {"order": "parallel spins", "energy_meV_per_magnetic_atom": 0}, {"order": "spins opposed in none of the Pu–Pu pairs at 5.47 Å and all at 9.85 Å", "energy_meV_per_magnetic_atom": 8.0}, {"order": "spins opposed in all of the Pu–Pu pairs at 5.47 Å and half at 9.85 Å", "energy_meV_per_magnetic_atom": 53}]}, "structure": {"cell": {"a": 5.47, "c": 29.075}, "sites": [["K", "4e", 0, 0, 0.3235], ["Pu", "4e", 0, 0, 0.0942], ["I", "4e", 0, 0, 0.2036], ["Cl", "2a", 0, 0, 0], ["Cl", "8g", 0, 0.5, 0.1059]], "relaxed_in": "r²SCAN+rVV10", "starting_structure": "a calculated one from the Alexandria database"}, "ground_state": {"method": "r²SCAN+rVV10", "program": "dft", "energy_above_hull_meV_per_atom": 103}, "notes_on_the_results": {"notes": ["By their coarse meshes of k-points, the list's energies can be several meV off.", "The magnetic order is undecided, since the lowest states are too close to rank with confidence. One of them has a net moment of 11.0 μB per formula unit, and the values are for another. Spins are opposed in 1/5 of the Pu–Pu pairs at 5.47 Å and in half at 7.74 Å. The spins form alternating (001) layers, 5.5 to 9.1 Å apart. The pairs that Cl bridges at over 140° are Pu–Cl–Pu at 5.47 Å (166 to 180°), 1/5 opposed.", "This is the lowest state found from 16 collinear starts. The list's distances and energies, per Pu, are from rougher runs with fewer k-points, on one structure close to the final one. With the two compared states relaxed and with the full k-points, this state lies 0.4 meV per Pu below parallel spins. The list leaves out further states, from +31 up.", "The starting structure's symmetry leaves electrons in a partly filled degenerate level, so strains that split it were tried too, and led to this state. Parallel spins weren't found with the same distortion, so the small difference between the two may hold more than a coupling of the spins.", "Spin–orbit coupling, which the search of orders leaves out, splits an f shell's levels by itself, so the real crystal may gain nothing by distorting.", "A distortion to a lower symmetry shifts atoms by up to 0.01 Å, which is averaged out in the structure that is given."]}}